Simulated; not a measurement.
{"formula": "TlAgS", "space_group": "Pnma", "property": "electronic permittivity and Born charges", "method": {"name": "HSE06 perturbation theory, with the ions held, on the structure from r²SCAN", "program": "dft", "known_error": "In our tests of HSE06 on 19 crystals without moments, the electronic permittivity was typically 2% from the measured one, and at worst 35% too low."}, "notes": ["The indices and the reflectance, at normal incidence, hold well below the gap and above the vibrations, and the polarisability is by Clausius and Mossotti's relation. A single permittivity is a mean over directions, and the single index and the reflectance follow from the mean electronic permittivity. The principal indices are listed lowest first, and the birefringence is their spread.", "Tensors have x along a and y in the plane of a and b, and a Born tensor is that of the atom at its site's listed position, with a row for each direction of the field.", "The structure's stability wasn't tested in HSE06.", "The values leave out spin–orbit coupling.", "The remaining notes are on the crystal's structure and ground state.", "r²SCAN puts Cu's and Ag's filled d levels too high, so such a compound's gap is typically 0.6 to 1.1 eV too narrow, and can close."], "caution": "Some of these results are doubtful; see the notes after them.", "values": {"electronic_permittivity": 9.41, "refractive_index": 3.07, "principal_refractive_indices": [2.963, 3.117, 3.119], "birefringence": 0.156, "reflectance_below_the_gap": 0.258, "electronic_polarisability_Å3_per_formula_unit": 12.8, "electronic_permittivity_tensor": [[8.78, 0, 0], [0, 9.73, 0], [0, 0, 9.72]], "born_charges_e": [{"site": "Tl", "mean": 2.18, "tensor": [[2.52, 0, -0.06], [0, 2.04, 0], [-0.09, 0, 1.99]]}, {"site": "Ag", "mean": 0.9, "tensor": [[0.04, 0, 0.41], [0, 1.38, 0], [0.13, 0, 1.29]]}, {"site": "S", "mean": -3.09, "tensor": [[-2.56, 0, 0.13], [0, -3.42, 0], [-0.15, 0, -3.28]]}]}, "structure": {"cell": {"a": 9.235, "b": 4.4, "c": 7.181}, "sites": [["Tl", "4c", -0.0011, 0.25, 0.2279], ["Ag", "4c", 0.2349, 0.25, 0.5721], ["S", "4c", 0.3053, 0.25, 0.9105]], "relaxed_in": "r²SCAN", "starting_structure": "a calculated one from the Materials Project"}, "ground_state": {"method": "r²SCAN", "program": "dft", "energy_above_hull_meV_per_atom": 13, "magnetic_order": "none"}, "notes_on_the_results": {"notes": ["Where the gap without exact exchange is narrow or closed, as it is here, HSE06's electronic permittivity can be far off.", "The remaining notes are on the crystal's structure and ground state.", "The crystal's relaxation moved far from the starting structure."]}, "run_times": {"this_property": ["HSE06 single point (12 atoms, 45 k-points): 24 s on 16 vCPUs (AMD EPYC).", "HSE06 DFPT permittivity and Born charges with their ground state (12 atoms, 45 k-points, 1,120-point k-mesh for the field's response in a reduced basis, 12-point k-mesh for the exact exchange in that response): 46 min on 32 vCPUs (Intel Xeon).", "Together these used 25 vCPU-hours."]}}